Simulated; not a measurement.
{"formula": "La4Ir2In5", "space_group": "P2/m", "property": "relaxed structure and formation energy", "method": {"name": "r²SCAN", "program": "dft", "known_error": "On alloys and other crystals with few anions or none in our tests, it missed measured formation enthalpies by 0.05 eV per atom and volumes by 1.5% on average. Its competing phases and elements may have used any of our builds. Put on one zero, their energies agreed within 0.13 meV per atom in nine of ten, but about one magnetic run in fifty ended in another state."}, "notes": ["A learned potential took the relaxation's first steps, and DFT finished it. No distortion of lower symmetry was looked for, except any that an order of spins or orbitals brings, so the crystal may be unstable against one.", "The values with spin–orbit coupling rest on a further run, with no atom moved. All the others leave it out.", "The hull is built from a list of measured and predicted phases of these elements, in the same method. Most of those were relaxed by a learned potential and then loosely by DFT, which in a few left the potential's cell as it was.", "In our tests the cohesive energies of 22 transition metals missed by 0.4 eV per atom on average, and a compound carries its elements' errors in proportion.", "The states at the Fermi level are averaged over about 0.1 eV.", "A label such as La1 counts that element's sites, in the structure's order.", "The formation energy is relative to double hcp La, fcc Ir and tetragonal In.", "Our list of phases has no other structure of this formula, so none was compared."], "structure": {"cell": {"a": 7.912, "b": 3.881, "c": 9.828, "beta": 93.77}, "sites": [["La", "2m", 0.2792, 0, 0.5535], ["La", "2m", 0.3303, 0, 0.1498], ["Ir", "2n", 0.4191, 0.5, 0.3556], ["In", "1b", 0, 0.5, 0], ["In", "2n", 0.0473, 0.5, 0.318], ["In", "2n", 0.3157, 0.5, 0.8444]], "relaxed_in": "r²SCAN", "before_relaxation": {"source": "a calculated one from the Alexandria database", "space_group": "P2/m", "cell": {"a": 7.938, "b": 3.861, "c": 9.921, "beta": 93.78}, "sites": [["La", "2m", 0.2816, 0, 0.5545], ["La", "2m", 0.3286, 0, 0.1497], ["Ir", "2n", 0.4194, 0.5, 0.3559], ["In", "1b", 0, 0.5, 0], ["In", "2n", 0.0464, 0.5, 0.321], ["In", "2n", 0.3164, 0.5, 0.8458]]}}, "values": {"formation_energy_eV_per_atom": -0.67, "energy_above_hull_meV_per_atom": 71, "cohesive_energy_eV_per_atom": 4.49, "band_gap_eV": 0.0, "states_at_fermi_level_per_eV_per_atom": 0.59, "unenhanced_sommerfeld_coefficient_mJ_per_K2_per_mol_of_atoms": 1.38, "density_g_per_cm3": 8.35, "volume_Å3_per_atom": 27.38, "magnetic_order": "none", "formation_energy_with_spin_orbit_eV_per_atom": -0.662, "band_gap_with_spin_orbit_eV": 0.0, "states_at_fermi_level_with_spin_orbit_per_eV_per_atom": 0.6, "dimensions_of_bonding": 3, "is_polar": false, "nearest_neighbours_Å": {"La–Ir": 2.86, "Ir–In": 2.94, "In–In": 3.01}, "neighbours": {"La1": "4 Ir (2 at 3.01 and 2 at 3.16 Å), 6 In (4 at 3.45 and 2 at 3.53 Å) and 3 La (1 at 3.71 and 2 at 3.88 Å)", "La2": "2 Ir at 2.86 Å (86° apart), 8 In at 3.40 to 3.57 Å and 2 La at 3.88 Å", "Ir": "6 La (2 at 2.86, 2 at 3.01 and 2 at 3.16 Å), 2 In at 2.94 and 2.97 Å and 1 Ir at 3.04 Å", "In1": "4 In (2 at 3.01 and 2 at 3.12 Å) and 4 La at 3.50 Å", "In2": "1 Ir at 2.94 Å, 3 In (1 at 3.12, 1 at 3.19 and 1 at 3.70 Å) and 6 La (2 at 3.45, 2 at 3.46 and 2 at 3.53 Å)", "In3": "1 Ir at 2.97 Å, 2 In at 3.01 and 3.19 Å and 6 La (2 at 3.40, 2 at 3.45 and 2 at 3.57 Å)"}, "lowest_mixture_of_other_formulas": [{"formula": "La3IrIn5", "space_group": "P-62m", "share_of_atoms": 0.5, "formation_energy_eV_per_atom": -0.72, "structure_is_by_analogy": true}, {"formula": "LaIrIn", "space_group": "Pnma", "share_of_atoms": 0.258, "formation_energy_eV_per_atom": -0.775, "structure_is_from": "Alexandria"}, {"formula": "La11Ir4In9", "space_group": "Cmmm", "share_of_atoms": 0.242, "formation_energy_eV_per_atom": -0.75, "structure_is_from": "Alexandria"}], "energy_above_that_mixture_meV_per_atom": 71}, "notes_on_the_results": {"notes": ["No lower state came from starting with parallel spins."]}, "run_times": {"relaxation_and_ground_state": ["The learned potential PET-MAD, first guess at the structure, which DFT may not use (11 atoms): 14 s on 4 vCPUs (AMD EPYC).", "r²SCAN single point, 2 runs (11 atoms): 19 s (120 k-points, light settings) and 31 s (36 k-points, spin-polarised) on 4 vCPUs (AMD EPYC).", "r²SCAN single point, 3 runs (11 atoms): from 13 s to 15 s (both of those: 120 k-points, spin-polarised, light settings) on 16 vCPUs (AMD EPYC), summing to 43 s.", "r²SCAN relaxation (11 atoms, 120 k-points, 6 steps): 20 s on 16 vCPUs (AMD EPYC).", "r²SCAN single point with band energies (11 atoms, 150 k-points, bands at 226 k-points): 23 s on 16 vCPUs (AMD EPYC).", "r²SCAN single point with density of states (11 atoms, 72 k-points, 576-point k-mesh for the density of states): 16 s on 16 vCPUs (AMD EPYC).", "r²SCAN+SOC single point with density of states (11 atoms, 72 k-points, 576-point k-mesh for the density of states): 57 s on 16 vCPUs (AMD EPYC).", "Together these used 47 vCPU-minutes."]}}